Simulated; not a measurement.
{"formula": "Cr5Si3", "space_group": "I4/mcm", "property": "relaxed structure and ground state", "method": {"name": "r²SCAN+D4", "program": "dft", "in_general": "The crystal is relaxed with density functional theory in a plane-wave PAW code, using r²SCAN+D4, with spin. That is r²SCAN, a meta-GGA functional, with the D4 correction for dispersion forces. DFT starts from a learned potential's guess (PET-MAD or PET-OMat) where that lies near the starting structure, and from the starting structure too where the guess goes far. A few collinear magnetic orders are tried wherever a moment survives, and the relaxation keeps the starting symmetry unless such an order lowers it. All this is at 0 K, for perfectly ordered crystals, without zero-point energy, spin–orbit coupling or a Hubbard U. D4 adds an attraction between pairs of atoms, whose strength goes by their elements, their numbers of neighbours and their estimated charges, and a term for triples. For many elements the pairs' strength can change abruptly with the number of neighbours, which put steps of up to 40 meV per atom in the energies of their measured crystals as we scaled the cells. Such steps turned up with Be, Na, Mg, K, Ca, Cr, Mn, Fe, Co, Ni, Rb, Sr, Tc, Ru, Pd, In, Sn, Cs, Ba, Eu, Re, Os, Tl and Pb, though seldom with some of them. Smaller ones, of up to about 7 meV per atom, also turned up with some of the other elements, most often Mo and W.", "caveats": ["In our tests, without D4, r²SCAN made most magnetic metals' net moments too large, a few by over half. A weak moment can be several times too large, and even a large one may not be real.", "r²SCAN puts the magnetic metals Cr, Fe and Co too low in energy beside many of their compounds, so one that has been made can seem unstable, most of all where that element is among its competing phases. In our tests, the formation energies of CoSb, Co₂P, Zr₂Co, HfCo₂, FeGe, FeSi and Cr₃Si lay about 0.1 to 0.2 eV per atom above measured ones, but those of Pt's alloys with Cr or Fe (CrPt₃, FePt, FePt₃ and Fe₃Pt) lay about as far below."]}, "notes": ["r²SCAN puts the magnetic metals Cr, Fe and Co too low in energy beside many of their compounds, so one that has been made can seem unstable, most of all where that element is among its competing phases. In our tests, the formation energies of CoSb, Co₂P, Zr₂Co, HfCo₂, FeGe, FeSi and Cr₃Si lay about 0.1 to 0.2 eV per atom above measured ones, but those of Pt's alloys with Cr or Fe (CrPt₃, FePt, FePt₃ and Fe₃Pt) lay about as far below.", "In our tests, without D4, r²SCAN made most magnetic metals' net moments too large, a few by over half. A weak moment can be several times too large, and even a large one may not be real.", "The dispersion term of r²SCAN+D4 can change abruptly with an atom's number of neighbours. As we scaled measured crystals' cells, this put steps of up to 41 meV per atom in the energies of some with Cr. We didn't check this crystal or its elements' references for such a step. One could make its cell and energy wrong."], "structure": {"cell": {"a": 9.133, "c": 4.615}, "sites": [["Cr", "4b", 0, 0.5, 0.25], ["Cr", "16k", 0.0778, 0.2262, 0], ["Si", "4a", 0, 0, 0.25], ["Si", "8h", 0.165, 0.665, 0]], "relaxed_in": "r²SCAN+D4", "starting_structure": "a measured one from the Crystallography Open Database", "before_relaxation": {"space_group": "I4/mcm", "cell": {"a": 9.17, "c": 4.636}, "sites": [["Cr", "4b", 0, 0.5, 0.25], ["Cr", "16k", 0.075, 0.224, 0], ["Si", "4a", 0, 0, 0.25], ["Si", "8h", 0.165, 0.665, 0]]}}, "values": {"volume_Å3_per_atom": 12.03, "density_g_per_cm3": 5.94, "formation_energy_eV_per_atom": -0.223, "band_gap_eV": 0.0, "magnetic_order": "antiferromagnetic", "net_spin_moment_μB_per_formula_unit": 0.0, "largest_atomic_spin_moment_μB": 2.26}, "measured": ["Measured at an unlisted temperature: a = 9.170 Å and c = 4.636 Å (Dauben et al., Journal of Physical Chemistry 60, 443, 1956; COD 1527284). The relaxed volume is 1.2% smaller. In the measured cell, the relaxed fractional coordinates put every atom within 0.04 Å of its measured place."], "notes_on_the_results": {"notes": ["Relaxed Cr₅Si₃: space group I4/mcm, 16 atoms in the primitive cell, 12.03 Å³ per atom, 5.94 g/cm³", "Neighbours: Cr1 has 10 Cr (2 at 2.31 and 8 at 2.84 Å) and 4 Si at 2.42 Å. Cr2 has 6 Si at 2.41 to 2.64 Å and 7 Cr at 2.53 to 3.00 Å. Si1 has 2 Si at 2.31 Å and 8 Cr at 2.47 Å. Si2 has 10 Cr at 2.41 to 2.64 Å.", "Formation energy: −0.223 eV per atom, from antiferromagnetic bcc Cr (space group Im-3m) and Si (space group Fd-3m).", "Magnetism: antiferromagnetic, with no net moment. Spins are opposed in all of the Cr2–Cr2 pairs at 2.53 Å and in all at 2.71 Å. The moments within atomic spheres, whose radii are about 0.4 of each atom's shortest bond and so grow with it, are Cr2 ±2.26 and ±1.19 μB.", "This is the lowest state found from 96 collinear starts. On one structure close to the final one, rougher runs with fewer k-points give the states these energies in meV per magnetic atom, by the share of pairs that are opposed: this order (all of Cr2–Cr2 at 2.53 Å, all at 2.71 Å and all at 3.00 Å), −98; all of Cr2–Cr2 at 2.53 Å, all at 2.71 Å and none at 3.00 Å, −66; none of Cr2–Cr2 at 2.53 Å, all at 2.71 Å and half at 3.00 Å, −65; all of Cr1–Cr1 at 2.31 Å, none of Cr2–Cr2 at 2.53 Å, all at 2.71 Å and none at 3.00 Å, −48; parallel (0.5 to 0.9 μB on Cr), 0. With each relaxed and with the full k-points, this state lies 79 meV per magnetic atom below parallel spins. The list leaves out further states, from −54 up. The atoms that count as magnetic here are 4/5 of the Cr.", "This order strains the crystal by up to 0.5% and shifts atoms by up to 0.04 Å, which is averaged out in the structure above.", "Band gap (r²SCAN+D4): none, so it is a metal. The density of states at the Fermi level, averaged over about 0.1 eV, is 0.54 per eV per atom."]}, "run_times": {"this_calculation": ["r²SCAN+D4 single point, 17 runs (16 atoms): from 8 s (160 k-points, light settings) to 2.0 min (160 k-points, spin-polarised, light settings) on 4 vCPUs, summing to 10 min.", "r²SCAN+D4 single point, 30 runs (spin-polarised): from 7 s (16 atoms, 160 k-points, light settings) to 4.0 min (16 atoms, 486 k-points) on 16 vCPUs, summing to 14 min.", "r²SCAN+D4 relaxation, 15 runs (16 atoms, spin-polarised): from 18 s (192 k-points, 4 steps) to 3.0 min (192 k-points, 11 steps) on 16 vCPUs, summing to 21 min.", "r²SCAN+D4 single point, 5 runs (16 atoms, 160 k-points, spin-polarised, light settings): 85 s to 6.8 min each on 4 vCPUs, summing to 19 min.", "r²SCAN+D4 single point, 52 runs (spin-polarised, light settings): from 17 s to 7.6 min (both of those: 16 atoms, 160 k-points) on 16 vCPUs, summing to 2.8 h.", "r²SCAN+D4 single point, with its SCF unconverged, 6 runs (16 atoms, 160 k-points, spin-polarised, light settings): 11 to 14 min each on 4 vCPUs (Intel Xeon), summing to 77 min.", "r²SCAN+D4 single point with band energies (16 atoms, 540 k-points, bands at 314 k-points, spin-polarised): 46 s on 16 vCPUs (AMD EPYC).", "Together these used 61 vCPU-hours."]}}